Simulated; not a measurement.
{"formula": "CsNbB2O6", "space_group": "Pmn2_1", "property": "the gap in a hybrid whose share of exact exchange follows the crystal's screening", "method": {"name": "a dielectric-dependent hybrid, starting from the crystal as relaxed in r²SCAN", "program": "dft", "run_in": "DD-r²SCANH with spin–orbit coupling", "in_general": "DD-r²SCANH is r²SCAN with a share 1/ε∞ of exact exchange at every range. Elements beyond Ni bring spin–orbit coupling, except beside some lanthanides. Zero-point motion, narrowing wide gaps by up to 1 eV, is omitted. Allowing for both, over 39 solids (Riemelmoser et al., 2026, Nat. Commun. 17, 8323) its mean error was 0.1 eV for gaps under 4.5 eV and 0.4 above. HSE06 rivals it only below 2 eV. The DFT code gives the permittivity and the levels, and our own scripts find the band edges among them.", "caveats": ["This hybrid has no fitted number, but its authors chose r²SCAN as its base by agreement with measured band gaps, and this crystal may have been among those compared."]}, "notes": ["The DFT code calculated the crystal as relaxed in r²SCAN, with no atom moved, in the dielectric-dependent hybrid DD-r²SCANH, which here is r²SCAN with 30.9% exact exchange at every range."], "values": {"band_gap_by_DD-r²SCANH_in_eV": 6.43, "excess_of_the_least_direct_gap_over_the_band_gap_by_DD-r²SCANH_in_eV": 0.3, "electronic_permittivity_by_r²SCAN": 3.23}, "structure": {"cell": {"a": 7.579, "b": 3.996, "c": 9.766}, "sites": [["Cs", "2a", 0, 0.0305, 0], ["Nb", "2a", 0, 0.3859, 0.3897], ["B", "4b", 0.1632, 0.5111, 0.678], ["O", "2a", 0, 0.5346, 0.7439], ["O", "2a", 0, 0.937, 0.3889], ["O", "4b", 0.1765, 0.4408, 0.5429], ["O", "4b", 0.191, 0.4346, 0.2551]], "relaxed_in": "r²SCAN", "starting_structure": "a measured one from the Crystallography Open Database"}, "notes_on_the_results": {"notes": ["That share is the inverse of the electronic permittivity, which by perturbation theory in r²SCAN is 3.23, the mean of the principal values 3.09, 3.25 and 3.36.", "Band gap in DD-r²SCANH, with spin–orbit coupling: 6.43 eV, indirect, from the zone-boundary point k = (0, 0.5, 0) to Γ. The least direct gap is 6.73 eV, at Γ. Without the coupling the band gap is the same. Here k is in the reciprocal axes of the conventional cell."]}, "run_times": {"this_calculation": ["r²SCAN DFPT permittivity and Born charges with their ground state (20 atoms, 36 k-points, further k-points of its own for the field's response): 16 s on 16 vCPUs (AMD EPYC).", "r²SCAN-based global hybrid single point with band energies (20 atoms, 20 k-points, bands at 7 k-points): 80 s on 16 vCPUs (AMD EPYC).", "r²SCAN+SOC single point with band energies (20 atoms, 24 k-points, with a search for the band edges over many further k-points): 26 s on 16 vCPUs (AMD EPYC).", "r²SCAN-based global hybrid+SOC single point with band energies (20 atoms, 20 k-points, bands at 1 k-point): 5.9 min on 16 vCPUs (AMD EPYC).", "Together these used 2.1 vCPU-hours."]}}